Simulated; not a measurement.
{"formula": "Sr(IO3)2·H2O", "space_group": "C2/c", "property": "large polarons", "method": {"name": "r²SCAN, by Fröhlich's model and Feynman's solution of it, from the band masses, the Born charges and the vibrations at Γ", "program": "dft", "known_error": "In our tests on six simple semiconductors and halides, the electrons' coupling lay within 20% of the value that follows from measurements in five (listed by Devreese, arXiv:cond-mat/0004497) and was half of it in CuCl (whose measured phonon we took from memory), and holes, edges of d or f bands and compounds of Pb, Bi or Po weren't tested."}, "notes": ["Spin–orbit coupling is left out. Where an edge is made of the levels of I, other than s levels, it can change that carrier's mass severalfold, and the other values change with the mass.", "Masses are in electron masses, at the polar phonons' energy from each band edge, and α is the Fröhlich coupling. The model leaves out short-range forces, which can trap a carrier whatever its α.", "Here k is in the reciprocal vectors of the cell that is given.", "The remaining notes are on the crystal's structure and ground state.", "The gap in r²SCAN is typically 20 to 30% too narrow, by our tests."], "caution": "Some of these results are doubtful; see the notes after them.", "structure": {"cell": {"a": 13.26, "b": 7.738, "c": 8.906, "beta": 133.09}, "sites": [["Sr", "4e", 0, 0.1589, 0.25], ["H", "8f", 0.0269, 0.2384, 0.8618], ["I", "8f", 0.1889, 0.4674, 0.704], ["O", "4e", 0, 0.8338, 0.25], ["O", "8f", 0.0816, 0.3372, 0.0926], ["O", "8f", 0.1437, 0.0667, 0.621], ["O", "8f", 0.183, 0.4132, 0.5001]], "relaxed_in": "r²SCAN", "starting_structure": "a measured one from the Crystallography Open Database"}, "values": {"electron_frohlich_coupling": 4.36, "electron_polaron_binding_meV": 164, "electron_polaron_mass_m_e": 3.2, "hole_frohlich_coupling": 9.02, "hole_polaron_binding_meV": null, "hole_polaron_mass_m_e": null, "mean_longitudinal_polar_phonon_meV": 35}, "ground_state": {"method": "r²SCAN", "program": "dft", "energy_above_hull_meV_per_atom": 5, "magnetic_order": "none"}, "notes_on_the_results": {"notes": ["ε∞ is 3.30 and ε₀ is 10.8, and 1/ε∞ − 1/ε₀, as a mean over directions, is 0.201. The longitudinal polar modes that screen most lie between 13 and 103 meV. One mean stands for them only roughly.", "Electrons, at the zone-boundary point k = (0.5, 0.5, 0): the conductivity mass is 0.91, and α uses ⟨√m⟩² = 1.0. Summed over the polar modes, α is 4.36, and with a mean phonon of 35 meV the length √(ħ/2mω) is 10.3 Å. The polaron is bound by 164 meV, and its mass is 3.2. With the band's anisotropy, the coupling adds to the polaron's mass, to first order, as α = 5.08 would in a round band. By direction and band, the masses run from about 0.47 to 3.1 or more, so one mass stands for them only roughly.", "Holes, at Γ: the conductivity mass is 3.3, and α uses ⟨√m⟩² = 4.3. Summed over the polar modes, α is 9.02, and with a mean phonon of 35 meV the length √(ħ/2mω) is 5.0 Å. The polaron is bound by 406 meV, and its mass is 260. With the band's anisotropy, the coupling adds to the polaron's mass, to first order, as α = 10.45 would in a round band. By direction and band, the masses run from about 1.7 to 8.8 or more, so one mass stands for them only roughly. The polaron's binding and mass count as no value, since so strongly coupled a carrier may well trap itself and hop, which a large polaron's model doesn't describe.", "Each band within 0.12 eV of an edge is calculated out to 0.4 Å⁻¹ from it, and interpolated smoothly between the calculated directions. The conductivity mass is from the carriers' mean squared speed in those bands, by Boltzmann's weights. Their kT is set to two fifths of the phonons' energy, so that a parabolic band's current would be carried at that energy.", "For the coupling and the range of masses, a band is taken as a parabola in each direction, which understates α and the polaron's mass where it flattens further out. Where it doesn't reach the phonons' energy, the parabola is fitted where it comes nearest to that, and is rough. In the coupling, a split-off band counts by its Boltzmann factor at 300 K, or is left out if it's over 0.04 eV away and flat in some direction. A polaron's mass is the conductivity mass times the factor that Feynman's whole solution gives for the ellipsoid that best fits its band.", "The lowest vibration at Γ, at 7i cm⁻¹, is too near zero to tell whether the crystal would distort."]}, "run_times": {"this_property": ["r²SCAN DFPT Γ-point phonons, permittivity and Born charges with their ground state (24 atoms, 3×3×3 k-mesh, further k-points of its own for the field's response): 40 s on 16 vCPUs (AMD EPYC).", "r²SCAN single point with band energies, 2 runs (24 atoms, 3×3×3 k-mesh): 18 s (bands at 105 k-points) and 19 s (bands at 189 k-points) on 16 vCPUs.", "Together these used 21 vCPU-minutes."]}}